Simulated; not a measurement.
{"formula": "Sr4V2O4(Se2O5)(SeO3)4", "space_group": "Fdd2", "property": "relaxed structure and ground state", "method": {"name": "PBEsol", "program": "VASP 6.6.1", "in_general": "The crystal is relaxed with density functional theory in VASP, a plane-wave PAW code, using PBEsol, a GGA functional, with spin. DFT starts from a learned potential's guess (PET-MAD or PET-OMat) where that lies near the starting structure, and from the starting structure too where the guess goes far. A few collinear magnetic orders are tried wherever a moment survives, and the relaxation keeps the starting symmetry unless such an order lowers it. All this is at 0 K, for perfectly ordered crystals, without zero-point energy, spin–orbit coupling, a Hubbard U or long-range dispersion forces. VASP gives the energies, forces and stresses, and our own optimiser moves the atoms and the cell, with the stress corrected for the finite cutoff."}, "structure": {"cell": {"a": 12.078, "b": 25.328, "c": 12.814}, "sites": [["Sr", "16b", 0.1072, 0.2141, 0], ["Sr", "16b", 0.1216, 0.3767, 0.978], ["V", "16b", 0.1068, 0.1309, 0.2569], ["Se", "16b", 0.1007, 0.0617, 0.9597], ["Se", "16b", 0.1064, 0.4505, 0.7249], ["Se", "16b", 0.1251, 0.023, 0.5069], ["O", "8a", 0, 0, 0.4384], ["O", "16b", 0.016, 0.4239, 0.5349], ["O", "16b", 0.0331, 0.4053, 0.8004], ["O", "16b", 0.0402, 0.2153, 0.558], ["O", "16b", 0.0477, 0.0519, 0.8371], ["O", "16b", 0.0575, 0.1663, 0.1608], ["O", "16b", 0.0709, 0.0496, 0.617], ["O", "16b", 0.0683, 0.1554, 0.3996], ["O", "16b", 0.0746, 0.2153, 0.8021], ["O", "16b", 0.0804, 0.3288, 0.4595], ["O", "16b", 0.086, 0.3714, 0.189]], "relaxed_in": "PBEsol", "starting_structure": "a measured one from the Crystallography Open Database", "before_relaxation": {"space_group": "Fdd2", "cell": {"a": 12.158, "b": 25.161, "c": 12.859}, "sites": [["Sr", "16b", 0.1094, 0.2143, 0], ["Sr", "16b", 0.1212, 0.3794, 0.9769], ["V", "16b", 0.1055, 0.1305, 0.2555], ["Se", "16b", 0.098, 0.061, 0.9578], ["Se", "16b", 0.1099, 0.4502, 0.7235], ["Se", "16b", 0.1206, 0.0255, 0.5062], ["O", "8a", 0, 0, 0.4412], ["O", "16b", 0.0166, 0.4251, 0.53], ["O", "16b", 0.0352, 0.4066, 0.7971], ["O", "16b", 0.0388, 0.2139, 0.5562], ["O", "16b", 0.0476, 0.0522, 0.8357], ["O", "16b", 0.0553, 0.1654, 0.1604], ["O", "16b", 0.0653, 0.0527, 0.6126], ["O", "16b", 0.0691, 0.1548, 0.3994], ["O", "16b", 0.0763, 0.2198, 0.8026], ["O", "16b", 0.0809, 0.3288, 0.4579], ["O", "16b", 0.0894, 0.3703, 0.1901]]}}, "values": {"volume_Å3_per_atom": 14.85, "density_g_per_cm3": 4.28, "formation_energy_eV_per_atom": -1.842, "band_gap_eV": 2.69, "least_direct_gap_eV": 2.7, "magnetic_order": "none"}, "measured": ["Measured at an unlisted temperature: a = 12.158 Å, b = 25.161 Å and c = 12.859 Å (Yeon et al., Inorganic Chemistry, 2011; COD 4327890). The relaxed volume is 0.3% smaller. In the measured cell, the relaxed fractional coordinates put every atom within 0.12 Å of its measured place."], "notes_on_the_results": {"notes": ["Relaxed Sr₄V₂O₄(Se₂O₅)(SeO₃)₄: space group Fdd2, 66 atoms in the primitive cell, 14.85 Å³ per atom, 4.28 g/cm³", "Neighbours: Sr1 has 9 O at 2.46 to 3.11 Å. Sr2 has 7 O at 2.52 to 2.74 Å [2 more O at 3.21 to 3.30 Å]. V has 5 O (2 at 1.64 and 3 at 1.92 to 2.00 Å, the nearest two 109° apart). Se1, Se2 and Se3 have 3 O at 1.68 to 1.84 Å [SeO₃ trigonal pyramid]. O1 has 2 Se at 1.84 Å (123° apart). O2 has 1 Se at 1.75 Å and 1 V at 1.92 Å (Se–O–V 131°). O3 and O8 have 1 Se at 1.74 to 1.75 Å, 1 V at 1.99 to 2.00 Å (Se–O–V 125 to 126°) and 1 Sr at 2.62 to 2.63 Å. O4 has 1 Se at 1.68 Å and 1 Sr at 2.63 Å. O5 and O11 have 1 Se at 1.71 Å and 3 Sr at 2.55 to 2.74 Å. O6 and O10 have 1 V at 1.64 Å and 1 Sr at 2.46 to 2.57 Å. O7 has 1 Se at 1.69 Å and 3 Sr (1 at 2.52, 1 at 2.89 and 1 at 3.11 Å). O9 has 1 Se at 1.68 Å and 2 Sr at 2.52 and 2.57 Å. The shortest Sr–Se distance is 3.41 Å, Sr–V 3.87 Å and Sr–Sr 3.90 Å.", "DFT ends in this structure both from the starting structure and from a learned potential's guess.", "Formation energy: −1.842 eV per atom, from fcc Sr (space group Fm-3m), bcc V (space group Im-3m), trigonal Se (space group P3_121) and O₂ molecules.", "Magnetism: no moments survive from a start with parallel spins.", "Band gap (PBEsol): 2.69 eV, indirect, from Γ to the zone-boundary point k = (1, 0, 0). The least direct gap is 2.70 eV, at Γ. Here k is in the reciprocal axes of the conventional cell."]}, "run_times": {"this_calculation": ["The learned potential PET-OMat, first guess at the structure, which DFT may not use (66 atoms): 19 s on 4 vCPUs (AMD EPYC).", "VASP, PBEsol single point, 3 runs (66 atoms): from 8.4 min (9 k-points, spin-polarised, light settings) to 18 min (32 k-points) on 32 vCPUs, summing to 36 min.", "The learned potential PET-OMat, finite-difference Hessian to precondition DFT's relaxation, 2 runs (66 atoms): 38 to 40 s each on 4 vCPUs (AMD EPYC).", "VASP, PBEsol relaxation, 2 runs (66 atoms, 9 k-points): 38 min (7 steps) and 47 min (8 steps) on 32 vCPUs (AMD EPYC).", "VASP, PBEsol single point with band energies (66 atoms, 9 k-points, bands at 56 k-points): 54 min on 32 vCPUs (AMD EPYC).", "Together these used 94 vCPU-hours."]}}